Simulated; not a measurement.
{"formula": "NaCaPuCl6", "space_group": "P-31c", "property": "orbital make-up of the electronic states", "method": {"name": "r²SCAN+U (U = 1 eV on Pu), with Löwdin's projections of the states", "program": "dft", "known_error": "We haven't tested it with a U on an f shell, and without a U another choice of orbitals often changes a share by 10 to 60% of itself, and typically moves a centre by 0.1 eV, or by 0.3 for an early metal's d and 0.7 for a metal's p."}, "notes": ["The DFT code projects the states on free atoms' orbitals, made orthogonal by Löwdin's method, and our own script averages over energy, so counts and shares are approximate.", "A shell's centre is the mean energy of the middle 80% of its filled states, over all its element's atoms, and its marks are the means around their 10% and 90% points. Its count includes its share of the bonds, so a formally empty shell has one too.", "Energies are from the valence-band top, and states are counted down to −12 eV, or −17 for Pu 6d and Cl 3p. A shell may have gaps between its marks, so its centre is a mean and needn't be a level. Weight in a distant band can pull a mark far out, and the centre too.", "The U lowers the filled states of the shell that it acts on and raises the empty ones, so these figures depend on its size.", "In reality the 5f states of Pu are much changed by spin–orbit coupling and by correlation, which are left out, so their figures are only a rough guide.", "The shares of the highest filled and the lowest empty state are means over any states that are degenerate with them. Those within 0.3 eV can differ, since a flatter band nearby can outweigh that state.", "The rest of the states lies in shells that aren't named, such as most elements' outer s, or in no orbital, as between the atoms. Most metals' empty p shells aren't projected on, so their neighbours' counts and shares take in part of that weight.", "The empty d shell of Ca is projected on for the shares, and not for the counts.", "The d shells of Ca and Pu are wide enough to take in part of the neighbours' states, so their weight in the filled states can be too high.", "The remaining notes are on the crystal's structure and ground state.", "With spin–orbit coupling a gap in r²SCAN+U is usually too narrow, so it needn't be nearer the real one than the gap without.", "r²SCAN+U can choose the wrong magnetic order, or give one to a crystal that really has none."], "caution": "The crystal's structure or ground state is in some doubt; see the notes after the results.", "structure": {"cell": {"a": 7.044, "c": 12.087}, "sites": [["Na", "2b", 0, 0, 0], ["Ca", "2c", "1/3", "2/3", 0.25], ["Pu", "2d", "2/3", "1/3", 0.25], ["Cl", "12i", -0.0002, 0.3452, 0.628]], "relaxed_in": "r²SCAN+U (U = 1 eV on Pu)", "starting_structure": "a calculated one from the Alexandria database"}, "values": {"filled_shells": {"Pu 6d": {"electrons_per_atom": 1.8, "centre_eV": null, "lower_mark_eV": null, "upper_mark_eV": -2.6}, "Pu 5f": {"electrons_per_atom": 5.2, "centre_eV": -0.56, "lower_mark_eV": -2.3, "upper_mark_eV": 0.0}, "Cl 3p": {"electrons_per_atom": 5.5, "centre_eV": -2.73, "lower_mark_eV": -3.6, "upper_mark_eV": -1.9}}, "shares_within_0.3_eV_of_the_valence_band_top_percent": {"Pu 5f": 92, "Cl 3p": 7, "the rest": 1}, "shares_within_0.3_eV_of_the_conduction_band_bottom_percent": {"Pu 5f": 92, "Cl 3p": 6, "the rest": 1}, "shares_of_the_highest_filled_state_percent": {"Pu 5f": 98, "Cl 3p": 2, "the rest": 1}, "shares_of_the_lowest_empty_state_percent": {"Pu 5f": 93, "Cl 3p": 5, "Ca 3d": 1, "the rest": 2}, "other_spins_edge_below_the_valence_band_top_eV": 1.69, "other_spins_edge_above_the_conduction_band_bottom_eV": 1.67, "top_and_bottom_have_opposite_spins": false}, "ground_state": {"method": "r²SCAN+U", "program": "dft", "energy_above_hull_meV_per_atom": 22, "magnetic_order": "ferromagnetic", "kind_of_order_is_decided_in_this_method": false}, "notes_on_the_results": {"notes": ["Part of Pu 6d lies far down, among the s bands, which pull its lower mark down to −14.9 eV, and can pull its centre too, which comes out at −5.87 eV, so neither is given as a value.", "The remaining notes are on the crystal's structure and ground state.", "The ground state's moments on plutonium are the spins alone, without the orbital moments that spin–orbit coupling brings. The real moments on plutonium, and their order, may be quite different, or they may vanish.", "The magnetic order is undecided, since the lowest states are too close to rank with confidence. The spins lie 7.0 Å or more apart and hardly couple, so they would be paramagnetic at all but the lowest temperatures.", "An order of the f orbitals strains the crystal by up to 0.5%, which is averaged out in the structure that is given.", "The electrons with a U may settle in several states, and this is the lowest that a search found in this cell."]}, "run_times": {"this_property": ["r²SCAN+U single point with density of states, 2 runs (18 atoms, 48 k-points, 405-point k-mesh for the density of states, spin-polarised): 2.0 to 3.0 min each on 16 vCPUs (Intel Xeon).", "Of these, the runs added for the analysis of the shells (methods run: r²SCAN+U) used 33 vCPU-minutes.", "Of these, the runs added for the analysis of the band edges (methods run: r²SCAN+U) used 49 vCPU-minutes.", "A calculation may also rest on runs that weren't added for it."]}}